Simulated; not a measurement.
{"material": "amorphous Al₆₅Zr₂₄Si₁₁ oxide", "nominal_atomic_percent": {"Al": 24.3, "O": 62.62, "Si": 4.11, "Zr": 8.97}, "how_its_cells_were_made": "The learned potential PET-MAD-S 1.6 cooled 6 melts of about 99 atoms (starting temperature 3400 to 3900 K) at 74 to 87 K/ps, with its pressure corrected to DFT's, to 45% of their starting temperature, and then to 300 K in a few ps. VASP, in r²SCAN+rVV10 without spin, then relaxed each glass's atoms and volume at 0 K. Springs kept the hot anions from pairing. So fast a quench leaves more disorder than a real glass has, and the composition may really crystallise or unmix.", "cell": "Number 4 of 6. One cell's values scatter about the glass's.", "atoms_in_the_cell": {"Al": 24, "O": 62, "Si": 4, "Zr": 9}, "structure": {"method": "A learned potential's quench, last relaxed in r²SCAN+rVV10 by our DFT code.", "cubic_cell_side_angstrom": 10.488, "positions_angstrom": {"Al": [[7.84, 1.96, 10.3], [1.35, 1.46, 0.06], [1.4, 7.57, 3.23], [9.6, 6.39, 2.34], [7.99, 1.11, 7.31], [5.34, 7.65, 0.76], [7.0, 9.08, 6.61], [0.19, 5.44, 5.09], [0.37, 9.55, 9.36], [0.98, 1.62, 7.45], [7.13, 8.54, 3.34], [9.1, 3.07, 3.82], [1.82, 10.18, 4.89], [6.08, 10.39, 1.8], [8.27, 8.0, 0.29], [7.04, 7.1, 8.53], [3.42, 7.87, 5.55], [4.45, 2.76, 3.57], [9.09, 3.52, 6.82], [9.7, 3.4, 1.29], [5.16, 5.29, 5.2], [4.51, 0.13, 4.03], [8.6, 5.08, 9.44], [2.24, 7.12, 10.41]], "O": [[9.59, 6.71, 5.65], [8.04, 7.59, 7.14], [4.86, 1.39, 2.4], [8.18, 3.94, 2.56], [5.73, 8.02, 7.69], [4.55, 1.63, 5.0], [4.78, 9.36, 1.1], [5.49, 4.25, 3.73], [1.25, 5.69, 6.41], [0.2, 0.17, 4.44], [6.5, 0.92, 0.48], [3.03, 0.95, 0.1], [6.32, 3.12, 9.92], [5.36, 5.74, 0.85], [4.11, 4.72, 9.19], [8.98, 1.55, 1.26], [6.98, 8.14, 5.09], [9.46, 4.82, 7.91], [6.01, 9.92, 3.48], [2.68, 5.58, 0.78], [1.83, 8.34, 4.79], [8.46, 1.6, 4.46], [7.42, 2.88, 7.06], [0.88, 5.87, 3.56], [6.02, 7.38, 2.48], [8.21, 6.55, 3.68], [8.94, 6.87, 9.38], [9.53, 9.25, 0.03], [2.52, 7.8, 1.9], [6.66, 7.9, 10.06], [8.19, 6.44, 1.22], [6.87, 5.59, 5.72], [6.3, 0.19, 6.98], [1.82, 3.15, 7.75], [2.86, 3.46, 3.55], [9.82, 1.94, 6.94], [0.92, 0.28, 1.34], [3.97, 3.48, 1.06], [4.16, 6.58, 4.73], [10.39, 5.14, 1.39], [4.01, 7.5, 9.83], [1.46, 6.25, 9.0], [3.28, 7.37, 7.26], [8.62, 9.59, 3.72], [8.24, 0.97, 8.97], [0.09, 3.05, 2.91], [6.94, 5.37, 8.74], [4.09, 9.53, 5.48], [4.61, 2.07, 8.37], [4.44, 4.5, 6.63], [9.56, 4.09, 5.2], [3.89, 9.77, 8.33], [0.98, 3.04, 0.55], [0.78, 0.77, 9.03], [1.73, 8.8, 10.22], [2.83, 10.37, 3.38], [8.55, 10.17, 6.27], [0.19, 8.73, 7.86], [10.36, 8.01, 2.42], [7.61, 9.2, 1.61], [2.09, 0.66, 6.4], [8.74, 3.59, 10.3]], "Si": [[7.93, 6.8, 5.44], [4.2, 8.2, 8.32], [4.08, 4.9, 0.31], [9.13, 0.17, 4.82]], "Zr": [[1.7, 4.14, 2.16], [4.27, 0.68, 6.94], [6.76, 5.44, 2.45], [2.58, 4.93, 7.71], [5.83, 3.78, 8.04], [9.55, 10.17, 1.88], [2.77, 9.76, 1.39], [10.32, 6.87, 7.7], [4.81, 1.89, 0.06]]}}, "density": {"method": "The volume that VASP's r²SCAN+rVV10 gave after the learned potential's quench.", "known_error": "It was 4% from the measured density (root mean square) in 45 oxide glasses and dense films.", "g_per_cm3": 3.7}, "thermal_conductivity": {"method": "Calculated by the harmonic theory of Allen and Feldman, in r²SCAN+rVV10 without spin, by our plane-wave PAW DFT code. That relaxed the cell's atoms again at its volume, to 0.003 eV/Å, and found its force constants by perturbation theory, at 500 eV and Γ. They were interpolated to 4×4×4 wavevectors, with the long-ranged forces of the Born charges. A mode's diffusivity sums its couplings to the others by the heat flux, and we gave that sum's delta function a Gaussian's standard deviation of 1.4 meV, which is four spacings of the lower half of the modes. The modes have Bose–Einstein statistics, and the structure is frozen at every temperature. Anharmonicity, the long free paths of sound waves, any electrons' heat and a film's interfaces are left out.", "known_error": "It usually reads low, and it failed its check on films. For about 55 bulk oxide glasses at room temperature, it gave a median 0.8 of the measured value, and 0.65 to 1.1 for eight in ten. About a quarter of those were measured as diffusivities, which we multiplied by our own heat capacities. For 19 oxide and nitride films the median was 0.8 too, but that range was 0.5 to 1.6, and it predicted the changes between one laboratory's films no better than assuming none. In–Zn and In–Ga–Zn oxides read 0.45 to 0.75, and no oxide of Hf or Zr could be checked. Other temperatures are nearly unchecked, and the cold values can be much lower still, as Si₃N₄'s was at 100 K.", "at_300_k_w_per_m_k": 1.08, "along_x_y_and_z_at_300_k_w_per_m_k": [1.06, 1.13, 1.06], "by_temperature_w_per_m_k": {"100 K": 0.448, "150 K": 0.68, "200 K": 0.857, "250 K": 0.988, "300 K": 1.08, "400 K": 1.21, "500 K": 1.28, "600 K": 1.32}}, "dielectric_response": {"method": "Perturbation theory in r²SCAN+rVV10 by our DFT code, on a shifted 2×2×2 mesh, with the ions' part from the harmonic modes at Γ. One soft mode can dominate that part in a cell.", "known_error": "These weren't themselves checked against measurements. In 356 oxide cells both constants were a median 2% above those of a method in VASP, whose static constant erred by about 25% against measured oxides. That one was 1.6 to 1.8 times too high for five of nine films with much La or Zr, and only 0.4 to 0.6 of the four highest measured constants, those of Nb₂O₅, SrTa₂O₆, LaLuO₃ and a bismuth borate.", "electronic_dielectric_constant": 3.2, "static_dielectric_constant": 11.7, "mean_born_charges_e": {"Al": 2.87, "O": -2.01, "Si": 3.36, "Zr": 4.72}}, "run_times": ["r²SCAN+rVV10 relaxation, perturbation theory with a field and Allen–Feldman sums in our DFT code (99 atoms): 349 s on 16 vCPUs (AMD EPYC)."]}